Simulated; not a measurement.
{"formula": "ScZnGa", "space_group": "P6_3mc", "property": "plasma frequency and Fermi velocity", "method": {"name": "r²SCAN", "program": "The DFT code and BoltzTraP2 26.3.1", "known_error": "In our tests on 28 metals, its plasma frequencies missed the measured ones by 13% in the median and were mostly too high, most of all in the magnets Fe and FeSn, at 1.7 and 2.6 times the measured."}, "notes": ["BoltzTraP2 interpolated the bands from 180 irreducible k-points. The sums over the Fermi surface are at 300 K, without spin–orbit coupling. The plasma frequency is Drude's, unscreened. All electrons are taken to have one mean free path λ, which isn't calculated. Correlations that make electrons heavier are left out."], "values": {"plasma_frequency_eV": 2.45, "rms_fermi_velocity_1e5_m_per_s": 5.23, "resistivity_times_mean_free_path_1e-16_ohm_m2": 44.1, "lowest_plasma_frequency_eV": 1.63, "highest_plasma_frequency_eV": 2.77, "resistivity_times_mean_free_path_along_best_axis_1e-16_ohm_m2": 35.0, "resistivity_times_mean_free_path_along_worst_axis_1e-16_ohm_m2": 92.0}, "structure": {"cell": {"a": 4.252, "c": 6.652}, "sites": [["Sc", "2a", 0, 0, 0], ["Zn", "2b", "1/3", "2/3", 0.205], ["Ga", "2b", "1/3", "2/3", 0.7871]], "relaxed_in": "r²SCAN", "starting_structure": "a calculated one, made by putting other elements into a structure from the Materials Project or the Crystallography Open Database and relaxing it with the learned potential PET-OMat"}, "ground_state": {"method": "r²SCAN", "program": "dft", "energy_above_hull_meV_per_atom": 0, "magnetic_order": "none"}, "notes_on_the_results": {"notes": ["The plasma frequency is 2.77 eV in the ab plane and 1.63 along c, with a root mean square of 2.45. On their own k-mesh, these sums have 0.15 states per eV and atom at the Fermi level.", "The resistivity times λ is 35.0 × 10⁻¹⁶ Ω m² in the ab plane and 92.0 along c, with a harmonic mean of 44.1."]}, "run_times": {"this_property": ["r²SCAN single point with band energies, 3 runs (6 atoms, 486 k-points): from 11 s (bands at 64 k-points) to 23 s (bands at 320 k-points) on 4 vCPUs (AMD EPYC), summing to 52 s.", "BoltzTraP2, band interpolation and Boltzmann transport, 2 runs (6 atoms): 3 s (4 bands, 64 irreducible k-points) and 4 s (6 bands, 180 irreducible k-points) on 4 vCPUs (AMD EPYC).", "Together these used 3.9 vCPU-minutes."]}}